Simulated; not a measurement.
{"formula": "Ni2ZrIn", "space_group": "Fm-3m", "property": "phonon-limited electrical resistivity", "method": {"name": "Harmonic phonons and their coupling to the electrons by linear response in r²SCAN, without spin–orbit coupling, and then the Boltzmann equation, whose result our own script scales to the converged plasma energy", "program": "dft", "known_error": "In our tests it gave 0.35 to 1.6 times the measured resistivities of 37 compounds, and typically 0.85 times."}, "notes": ["The mesh of phonons stands for a supercell 13 Å wide. The electrons' smearing of 0.4 eV, with which the phonons were calculated, can hide a weak charge-density wave. For the sums over the Fermi surface, the phonons and their coupling were interpolated onto a much denser mesh.", "Spin fluctuations are left out, and if they are strong here they would add to the resistivity.", "In our tests on 20 superconductors, λ in r²SCAN was typically 1.5 times the value inferred from experiment."], "caution": "Some of these results are doubtful; see the notes after them.", "structure": {"cell": {"a": 6.269}, "sites": [["Ni", "8c", 0.25, 0.25, 0.25], ["Zr", "4a", 0, 0, 0], ["In", "4b", 0.5, 0.5, 0.5]], "relaxed_in": "r²SCAN", "starting_structure": "a calculated one from the Materials Project"}, "values": {"resistivity_300K_microohm_cm": 45, "resistivity_rise_300K_percent_per_K": 0.35, "resistivity_77K_microohm_cm": 8.9, "resistivity_of_8nm_wire_along_best_of_three_axes_300K_microohm_cm": 53, "current_weighted_mean_free_path_300K_nm": 2.8, "drude_lifetime_300K_fs": 6.2, "electronic_thermal_conductivity_by_wiedemann_franz_300K_W_per_m_K": 16, "plasma_energy_eV": 4.2, "root_mean_square_fermi_speed_1e6_m_per_s": 0.36, "states_of_both_spins_at_fermi_level_per_eV_per_atom": 0.79, "electron_phonon_coupling_lambda": 0.66, "transport_electron_phonon_coupling": 0.7, "phonon_energy_below_which_half_of_the_transport_coupling_lies_meV": 11, "phonon_energy_below_which_half_of_the_resistivity_at_77K_lies_meV": 9.9}, "ground_state": {"method": "r²SCAN", "program": "dft", "energy_above_hull_meV_per_atom": 1, "magnetic_order": "none"}, "notes_on_the_results": {"notes": ["In μΩ cm, the resistivity is 1207 times the transport coupling, λ_tr, over the square of the plasma energy in eV, times 0.98 for how fully 300 K excites the phonons, and times 0.95 for the rest: the current favours the states that scatter least, and the bands change within kT of the Fermi level. The rise with temperature and the value at 77 K are by Ziman's formula, which at 77 K lay 10 to 80% above the full Boltzmann equation in our tests.", "The mean free path is so short that a real crystal's resistivity would begin to saturate, below the value given. The wire is a square one along an edge of the cubic cell, whose walls scatter every electron diffusely. Wires in other directions may differ: in our two tests on cubic metals, they gave up to 7% more in NiAl, and about twice as much in ReO₃.", "The mean free path isn't scaled to the converged plasma energy, and its convergence with the mesh for the Fermi surface wasn't checked. With an eighth of the points on the mesh for the Fermi surface, the resistivity comes out within 1%, and the wire's differs by 6%. The full mesh's density of states is within 3% of the converged one. The phonons' own mesh wasn't refined. The phonons were calculated directly at none of the wavevectors that would double the primitive cell, so an instability there could be missed."]}, "run_times": {"this_property": ["r²SCAN single point (4 atoms, 5×5×5 k-mesh): 6 s on 4 vCPUs (AMD EPYC).", "r²SCAN relaxation, 2 runs (4 atoms, 2 steps): 6 s (9×9×9 k-mesh) and 10 s (15×15×15 k-mesh) on 4 vCPUs (AMD EPYC).", "r²SCAN DFPT electron–phonon coupling with its ground state, Boltzmann resistivity and Eliashberg equations (4 atoms, 9×9×9 k-mesh, 3×3×3 q-mesh, 22×22×22 fine k- and q-mesh): 14 min on 16 vCPUs (AMD EPYC).", "Together these used 3.9 vCPU-hours."]}}